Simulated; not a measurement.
{"material": "amorphous Zn₀.₆Hf₀.₄O₁.₄ on Si", "family": "amorphous insulators on silicon, germanium and other cubic channels", "design": {"channel": "Si", "host": "Zn", "guest": "Hf", "share": 0.4, "nitrogen": 0}, "what": "one periodic stack of amorphous Zn₀.₆Hf₀.₄O₁.₄ and Si(001), with two interfaces", "formula": "Hf22Zn33O93Si88", "method": "A stack is periodic, with two abrupt interfaces on Si(001), and has no native oxide, interlayer, hydrogen or fixed charge. The insulator has just enough extra anions to take the electrons of the faces' cut bonds. The insulator was melted and quenched between the faces by the learned potential PET-MAD, with every mass set to 25 u, under restraints that keep the channel whole, its back bonds free of anions, the anions apart and the film unpolarised. Then r²SCAN relaxed it for up to about eight steps at one k-point, with the channel's inner planes held, and lined up the two sides by the potentials at their atoms. The insulator's edges are medians over 6 cells of the glass alone, which PET-MAD quenched and r²SCAN relaxed. They are from PBE0 with 1/ε∞ of exact exchange, in one snapshot of PET-MAD's zero-point and 300 K vibrations. The channel's edges are HSE06's at r²SCAN's lattice, with the valence edge raised as spin–orbit coupling raises r²SCAN's. The code is our DFT code, but for the channel's lattice and spin–orbit shift and the glass's ε∞, which are VASP's.", "check_against_measurements": {"summary": "This method failed its check, against internal photoemission from one group on 12 channels and photoemission from seven groups on silicon. Between channels, a change in the insulator's conduction edge over the channel's valence edge was 0.68 eV off (root mean square), where 0.5 was allowed and predicting no change gives 0.70. A change of insulator was 0.69 eV off for electrons, against 0.64, and 0.87 for holes, against 0.92. Without silica, both were about twice as far off as predicting no change. Against internal photoemission, the conduction edges of insulators other than silica lay 0.5 eV too low on silicon, on average, and 0.5 eV too high on germanium. Barriers for holes were 0.7 eV too high on average, and Al₂O₃'s and HfO₂'s on silicon 0.9 to 2.3 eV too high. Nine of the alloy channels weren't compared, SiGe among them. The channel's gap, which the barrier for electrons subtracts, is unchecked, as are the density, the permittivity and the bonds.", "properties": {}}, "caveats": ["The potential feels no long-range field, and it sets where the ions near the interface end up, and so the interface's dipole. Melting eight pairs again in r²SCAN moved their mean barriers by up to 0.7 eV, and the standard errors leave that out.", "A stack has a gap if r²SCAN gives it over 0.3 eV at its one k-point. The others are averaged in, and the mean is unsound if they are the majority.", "By our own rule, a cell is partly crystallised if its cations' strongest Bragg peak is over half a perfect crystal's. Glassy ones have 0.15 to 0.4 of it, and some lie between.", "The hybrid's gaps of these glasses can miss those of real films by about 2 eV either way. Silica's is 9.9 eV against a measured 8.9 (Afanas'ev and Stesmans, 2000)."], "this_stack": {"electron_barrier_ev": -0.113, "hole_barrier_ev": 3.616, "r2scan_gap_at_one_k_point_ev": 0.62}, "mean_of_all_stacks": {"electron_barrier_ev": 0.155, "hole_barrier_ev": 3.345, "percent_with_a_gap": 100.0}, "partly_crystallised": false, "strongest_bragg_peak_of_the_cations": 0.262, "mean_atom_of_the_channel_faces": {"bonds_to_insulator_anions": 2.0, "bonds_to_insulator_cations": 0.062, "bonds_along_the_face": 0.0, "share_with_under_four_bonds": 0.0}, "largest_force_left_ev_angstrom": 0.237, "quench_ps": 15.0, "structure_from_learned_potential": {"lattice_angstrom": [[10.88, 0.0, 0.0], [0.0, 10.88, 0.0], [0.0, 0.0, 32.456]], "sites_fractional": [["Si", 0.021, 0.0415, 0.4265], ["Si", 0.2528, 0.23, 0.4182], ["Si", 0.066, 0.536, 0.4245], ["Si", 0.2526, 0.752, 0.408], ["Si", 0.4571, 0.952, 0.4212], ["Si", 0.7423, 0.2687, 0.4229], ["Si", 0.5323, 0.5371, 0.4259], ["Si", 0.7453, 0.7393, 0.4149], ["Si", 0.1424, 0.3807, 0.3795], ["Si", 0.3783, 0.1112, 0.3764], ["Si", 0.1157, 0.889, 0.3784], ["Si", 0.388, 0.6226, 0.3753], ["Si", 0.6217, 0.3851, 0.3788], ["Si", 0.8715, 0.1372, 0.3821], ["Si", 0.6229, 0.8766, 0.3782], ["Si", 0.8911, 0.6183, 0.3808], ["Si", 0.0034, 0.2554, 0.3382], ["Si", 0.2467, 0.9996, 0.3342], ["Si", 0.999, 0.7531, 0.3366], ["Si", 0.2576, 0.5013, 0.3346], ["Si", 0.5004, 0.2512, 0.3371], ["Si", 0.7527, 0.0051, 0.3379], ["Si", 0.5049, 0.7531, 0.334], ["Si", 0.7554, 0.5014, 0.3368], ["Si", 0.125, 0.125, 0.2933], ["Si", 0.375, 0.375, 0.2933], ["Si", 0.125, 0.625, 0.2933], ["Si", 0.375, 0.875, 0.2933], ["Si", 0.625, 0.125, 0.2933], ["Si", 0.875, 0.375, 0.2933], ["Si", 0.625, 0.625, 0.2933], ["Si", 0.875, 0.875, 0.2933], ["Si", 0.0, 0.0, 0.2514], ["Si", 0.25, 0.25, 0.2514], ["Si", 0.0, 0.5, 0.2514], ["Si", 0.25, 0.75, 0.2514], ["Si", 0.5, 0.0, 0.2514], ["Si", 0.75, 0.25, 0.2514], ["Si", 0.5, 0.5, 0.2514], ["Si", 0.75, 0.75, 0.2514], ["Si", 0.125, 0.375, 0.2095], ["Si", 0.375, 0.125, 0.2095], ["Si", 0.125, 0.875, 0.2095], ["Si", 0.375, 0.625, 0.2095], ["Si", 0.625, 0.375, 0.2095], ["Si", 0.875, 0.125, 0.2095], ["Si", 0.625, 0.875, 0.2095], ["Si", 0.875, 0.625, 0.2095], ["Si", 0.0, 0.25, 0.1676], ["Si", 0.25, 0.0, 0.1676], ["Si", 0.0, 0.75, 0.1676], ["Si", 0.25, 0.5, 0.1676], ["Si", 0.5, 0.25, 0.1676], ["Si", 0.75, 0.0, 0.1676], ["Si", 0.5, 0.75, 0.1676], ["Si", 0.75, 0.5, 0.1676], ["Si", 0.125, 0.125, 0.1257], ["Si", 0.375, 0.375, 0.1257], ["Si", 0.125, 0.625, 0.1257], ["Si", 0.375, 0.875, 0.1257], ["Si", 0.625, 0.125, 0.1257], ["Si", 0.875, 0.375, 0.1257], ["Si", 0.625, 0.625, 0.1257], ["Si", 0.875, 0.875, 0.1257], ["Si", 0.9989, 0.0006, 0.0822], ["Si", 0.2465, 0.2508, 0.0813], ["Si", 0.9994, 0.5015, 0.0818], ["Si", 0.25, 0.7444, 0.0845], ["Si", 0.4994, 0.0035, 0.0827], ["Si", 0.7487, 0.246, 0.0827], ["Si", 0.5014, 0.4997, 0.0836], ["Si", 0.7488, 0.7468, 0.0836], ["Si", 0.1247, 0.3808, 0.0375], ["Si", 0.3709, 0.1222, 0.0385], ["Si", 0.1186, 0.8603, 0.0429], ["Si", 0.371, 0.618, 0.0419], ["Si", 0.6195, 0.3695, 0.0413], ["Si", 0.8691, 0.1215, 0.038], ["Si", 0.6235, 0.8722, 0.0426], ["Si", 0.8635, 0.6181, 0.0392], ["Si", 0.9771, 0.2711, 0.9984], ["Si", 0.2707, 0.9562, 0.0037], ["Si", 0.9726, 0.7578, 0.9983], ["Si", 0.2715, 0.4871, 0.9924], ["Si", 0.4749, 0.2725, 0.9973], ["Si", 0.7609, 0.9672, 0.9962], ["Si", 0.4821, 0.7599, 0.0029], ["Si", 0.7586, 0.4672, 0.9962], ["O", 0.0229, 0.5725, 0.868], ["O", 0.4798, 0.7571, 0.775], ["O", 0.8318, 0.3652, 0.4448], ["O", 0.2065, 0.9766, 0.9593], ["O", 0.2664, 0.0333, 0.5247], ["O", 0.6957, 0.0619, 0.8005], ["O", 0.3275, 0.2877, 0.8554], ["O", 0.8563, 0.3733, 0.8634], ["O", 0.9673, 0.9475, 0.908], ["O", 0.7294, 0.2826, 0.5919], ["O", 0.7747, 0.6888, 0.9036], ["Zn", 0.1958, 0.9877, 0.5788], ["Zn", 0.3603, 0.3783, 0.6942], ["O", 0.0806, 0.5206, 0.682], ["O", 0.7805, 0.0607, 0.5615], ["Zn", 0.4035, 0.3501, 0.551], ["O", 0.4909, 0.7279, 0.6185], ["Hf", 0.3513, 0.8876, 0.7568], ["O", 0.2496, 0.7765, 0.7946], ["Zn", 0.5477, 0.633, 0.5117], ["O", 0.7044, 0.9814, 0.9493], ["O", 0.6689, 0.192, 0.884], ["O", 0.432, 0.9951, 0.8073], ["Zn", 0.6306, 0.341, 0.9148], ["Zn", 0.0488, 0.9454, 0.7245], ["Zn", 0.6254, 0.4625, 0.8168], ["O", 0.6491, 0.1916, 0.45], ["Hf", 0.4365, 0.6651, 0.6725], ["Zn", 0.2341, 0.8991, 0.6619], ["Zn", 0.8065, 0.8721, 0.9091], ["O", 0.3334, 0.7912, 0.7011], ["O", 0.7262, 0.4996, 0.7675], ["Hf", 0.6002, 0.1432, 0.5761], ["Hf", 0.147, 0.4937, 0.6211], ["O", 0.3824, 0.8644, 0.9867], ["O", 0.3519, 0.8439, 0.4323], ["O", 0.525, 0.0529, 0.6304], ["O", 0.39, 0.2035, 0.6941], ["O", 0.6392, 0.194, 0.7238], ["O", 0.514, 0.9785, 0.7326], ["Zn", 0.8395, 0.6296, 0.7538], ["Hf", 0.0794, 0.4305, 0.7411], ["O", 0.2273, 0.3369, 0.6412], ["O", 0.4729, 0.5078, 0.5735], ["O", 0.2218, 0.9873, 0.7242], ["O", 0.0193, 0.5876, 0.7726], ["O", 0.8767, 0.2664, 0.7813], ["Zn", 0.0117, 0.407, 0.8403], ["O", 0.0475, 0.0713, 0.5584], ["Zn", 0.7022, 0.8787, 0.5604], ["O", 0.4883, 0.2781, 0.6084], ["Zn", 0.9024, 0.3995, 0.4951], ["O", 0.9807, 0.5935, 0.6153], ["O", 0.9882, 0.3423, 0.6237], ["Zn", 0.616, 0.8202, 0.7428], ["Zn", 0.2942, 0.9144, 0.9115], ["Hf", 0.8459, 0.6556, 0.5749], ["Zn", 0.1375, 0.6591, 0.919], ["O", 0.9143, 0.3849, 0.7128], ["Zn", 0.9188, 0.9347, 0.6342], ["Hf", 0.0925, 0.2106, 0.6568], ["O", 0.8581, 0.6362, 0.6914], ["O", 0.6966, 0.4886, 0.9499], ["Hf", 0.0631, 0.9652, 0.8572], ["O", 0.0119, 0.6957, 0.9563], ["Zn", 0.5432, 0.097, 0.6861], ["Zn", 0.5788, 0.0815, 0.922], ["O", 0.5125, 0.2214, 0.5311], ["O", 0.0495, 0.8615, 0.6708], ["Zn", 0.3617, 0.1809, 0.6348], ["Zn", 0.9377, 0.9595, 0.5252], ["Hf", 0.6, 0.4205, 0.624], ["O", 0.1083, 0.2359, 0.7174], ["O", 0.0596, 0.475, 0.4708], ["O", 0.5429, 0.2296, 0.9549], ["O", 0.1174, 0.3521, 0.7986], ["O", 0.177, 0.7947, 0.8766], ["Hf", 0.7821, 0.2138, 0.8371], ["Hf", 0.3974, 0.6668, 0.8201], ["Zn", 0.8387, 0.6956, 0.4948], ["Zn", 0.8596, 0.5372, 0.8928], ["O", 0.9756, 0.2708, 0.5285], ["O", 0.4575, 0.5034, 0.8011], ["Hf", 0.608, 0.6309, 0.9106], ["Zn", 0.2657, 0.1591, 0.7359], ["O", 0.4398, 0.0063, 0.8893], ["Zn", 0.4909, 0.1874, 0.4731], ["Hf", 0.3568, 0.6583, 0.5778], ["O", 0.4881, 0.514, 0.4731], ["Hf", 0.1, 0.6809, 0.8236], ["O", 0.9159, 0.7997, 0.543], ["O", 0.2114, 0.0811, 0.6352], ["O", 0.8742, 0.5476, 0.5269], ["O", 0.2405, 0.5532, 0.9499], ["Zn", 0.0254, 0.6906, 0.6755], ["Zn", 0.4612, 0.9027, 0.6067], ["Hf", 0.1494, 0.1625, 0.5084], ["O", 0.722, 0.8894, 0.8553], ["Zn", 0.0577, 0.0555, 0.9425], ["O", 0.3182, 0.2472, 0.4631], ["Zn", 0.5487, 0.9066, 0.8541], ["O", 0.4951, 0.7256, 0.8683], ["Zn", 0.4121, 0.9234, 0.5145], ["O", 0.6054, 0.4788, 0.8756], ["O", 0.9317, 0.0084, 0.7569], ["Hf", 0.3172, 0.1123, 0.8433], ["O", 0.2843, 0.8528, 0.6029], ["O", 0.4086, 0.747, 0.528], ["O", 0.8734, 0.8691, 0.9872], ["O", 0.6875, 0.7097, 0.5388], ["O", 0.1964, 0.0584, 0.8863], ["O", 0.871, 0.372, 0.9849], ["O", 0.8164, 0.8047, 0.4528], ["O", 0.6398, 0.2876, 0.7987], ["O", 0.2311, 0.3061, 0.538], ["Zn", 0.0175, 0.1525, 0.7826], ["Hf", 0.5478, 0.1303, 0.7741], ["Zn", 0.161, 0.4574, 0.5167], ["O", 0.2027, 0.5538, 0.5637], ["O", 0.2658, 0.4343, 0.7403], ["O", 0.6415, 0.6418, 0.4339], ["O", 0.4811, 0.0045, 0.467], ["O", 0.4804, 0.4824, 0.668], ["O", 0.715, 0.3862, 0.6731], ["O", 0.374, 0.2164, 0.7815], ["O", 0.0344, 0.2148, 0.9574], ["O", 0.2785, 0.6104, 0.6374], ["Hf", 0.3092, 0.3888, 0.8052], ["O", 0.7725, 0.7902, 0.7655], ["Hf", 0.8979, 0.1991, 0.5792], ["O", 0.7989, 0.819, 0.6162], ["O", 0.9181, 0.0778, 0.8377], ["Hf", 0.8758, 0.4725, 0.6588], ["O", 0.9832, 0.8284, 0.8216], ["O", 0.1317, 0.1492, 0.4375], ["Zn", 0.7286, 0.7233, 0.6594], ["O", 0.162, 0.653, 0.4329], ["O", 0.7382, 0.5533, 0.6165], ["O", 0.5459, 0.9652, 0.5566], ["O", 0.9467, 0.1071, 0.6353], ["Hf", 0.823, 0.9246, 0.8032], ["O", 0.3746, 0.3781, 0.9842], ["O", 0.0015, 0.025, 0.4762], ["O", 0.5959, 0.7235, 0.6945], ["O", 0.2448, 0.5575, 0.8291], ["O", 0.5385, 0.7005, 0.9614], ["Hf", 0.7524, 0.335, 0.7415], ["O", 0.1647, 0.0699, 0.8085]]}, "structure_after_r2scan": {"lattice_angstrom": [[10.88, 0.0, 0.0], [0.0, 10.88, 0.0], [0.0, 0.0, 32.456]], "sites_fractional": [["Si", 0.0231, 0.0402, 0.4245], ["Si", 0.2528, 0.2301, 0.4167], ["Si", 0.0691, 0.5374, 0.4231], ["Si", 0.2511, 0.7541, 0.4081], ["Si", 0.458, 0.9514, 0.419], ["Si", 0.7424, 0.2721, 0.4228], ["Si", 0.5228, 0.5295, 0.4237], ["Si", 0.7319, 0.7365, 0.4187], ["Si", 0.1434, 0.3828, 0.3783], ["Si", 0.3782, 0.1113, 0.3756], ["Si", 0.1154, 0.8892, 0.3779], ["Si", 0.384, 0.6235, 0.3752], ["Si", 0.6207, 0.3843, 0.3785], ["Si", 0.8723, 0.1386, 0.383], ["Si", 0.623, 0.8748, 0.3781], ["Si", 0.8863, 0.6229, 0.3838], ["Si", 0.0035, 0.2544, 0.3379], ["Si", 0.2463, 0.999, 0.3336], ["Si", 0.997, 0.7519, 0.337], ["Si", 0.2579, 0.5025, 0.3336], ["Si", 0.5013, 0.2515, 0.3363], ["Si", 0.7531, 0.0058, 0.338], ["Si", 0.5043, 0.7518, 0.3339], ["Si", 0.755, 0.5029, 0.3373], ["Si", 0.125, 0.125, 0.2933], ["Si", 0.375, 0.375, 0.2933], ["Si", 0.125, 0.625, 0.2933], ["Si", 0.375, 0.875, 0.2933], ["Si", 0.625, 0.125, 0.2933], ["Si", 0.875, 0.375, 0.2933], ["Si", 0.625, 0.625, 0.2933], ["Si", 0.875, 0.875, 0.2933], ["Si", 0.0, 0.0, 0.2514], ["Si", 0.25, 0.25, 0.2514], ["Si", 0.0, 0.5, 0.2514], ["Si", 0.25, 0.75, 0.2514], ["Si", 0.5, 0.0, 0.2514], ["Si", 0.75, 0.25, 0.2514], ["Si", 0.5, 0.5, 0.2514], ["Si", 0.75, 0.75, 0.2514], ["Si", 0.125, 0.375, 0.2095], ["Si", 0.375, 0.125, 0.2095], ["Si", 0.125, 0.875, 0.2095], ["Si", 0.375, 0.625, 0.2095], ["Si", 0.625, 0.375, 0.2095], ["Si", 0.875, 0.125, 0.2095], ["Si", 0.625, 0.875, 0.2095], ["Si", 0.875, 0.625, 0.2095], ["Si", 0.0, 0.25, 0.1676], ["Si", 0.25, 0.0, 0.1676], ["Si", 0.0, 0.75, 0.1676], ["Si", 0.25, 0.5, 0.1676], ["Si", 0.5, 0.25, 0.1676], ["Si", 0.75, 0.0, 0.1676], ["Si", 0.5, 0.75, 0.1676], ["Si", 0.75, 0.5, 0.1676], ["Si", 0.125, 0.125, 0.1257], ["Si", 0.375, 0.375, 0.1257], ["Si", 0.125, 0.625, 0.1257], ["Si", 0.375, 0.875, 0.1257], ["Si", 0.625, 0.125, 0.1257], ["Si", 0.875, 0.375, 0.1257], ["Si", 0.625, 0.625, 0.1257], ["Si", 0.875, 0.875, 0.1257], ["Si", 0.9979, 0.0022, 0.0828], ["Si", 0.2451, 0.2535, 0.0819], ["Si", 0.9995, 0.5003, 0.0816], ["Si", 0.2511, 0.7448, 0.0843], ["Si", 0.5021, 0.0024, 0.0843], ["Si", 0.7493, 0.2458, 0.0835], ["Si", 0.499, 0.503, 0.0838], ["Si", 0.7478, 0.7477, 0.0835], ["Si", 0.1225, 0.3791, 0.0361], ["Si", 0.3776, 0.1262, 0.0424], ["Si", 0.1185, 0.8631, 0.0442], ["Si", 0.3725, 0.6224, 0.0399], ["Si", 0.6184, 0.3694, 0.0438], ["Si", 0.87, 0.1237, 0.0382], ["Si", 0.6226, 0.8744, 0.0421], ["Si", 0.8635, 0.619, 0.0397], ["Si", 0.9694, 0.2741, 0.9967], ["Si", 0.2672, 0.9731, 0.009], ["Si", 0.9775, 0.7576, 0.0004], ["Si", 0.2743, 0.4831, 0.9937], ["Si", 0.4797, 0.2713, 0.999], ["Si", 0.7669, 0.9672, 0.9981], ["Si", 0.4791, 0.7706, 0.0009], ["Si", 0.7517, 0.4696, 0.9992], ["O", 0.0088, 0.5515, 0.8587], ["O", 0.4851, 0.7312, 0.7699], ["O", 0.8184, 0.3757, 0.4476], ["O", 0.2151, 0.0306, 0.9662], ["O", 0.2751, 0.0268, 0.5218], ["O", 0.7021, 0.0407, 0.8007], ["O", 0.3301, 0.2669, 0.8532], ["O", 0.8607, 0.3542, 0.8567], ["O", 0.9819, 0.9391, 0.91], ["O", 0.7402, 0.2792, 0.5904], ["O", 0.7843, 0.6797, 0.9067], ["Zn", 0.2063, 0.9811, 0.5754], ["Zn", 0.3713, 0.3655, 0.6894], ["O", 0.0919, 0.5093, 0.6791], ["O", 0.795, 0.0736, 0.5542], ["Zn", 0.4115, 0.3409, 0.548], ["O", 0.4991, 0.7176, 0.6156], ["Hf", 0.3607, 0.8695, 0.7551], ["O", 0.2618, 0.7623, 0.7941], ["Zn", 0.5507, 0.5951, 0.5119], ["O", 0.717, 0.9797, 0.9501], ["O", 0.685, 0.1955, 0.8851], ["O", 0.4438, 0.9752, 0.8065], ["Zn", 0.6419, 0.3404, 0.9174], ["Zn", 0.0621, 0.9329, 0.7231], ["Zn", 0.6418, 0.4426, 0.8161], ["O", 0.6543, 0.1857, 0.4494], ["Hf", 0.4465, 0.6556, 0.6693], ["Zn", 0.2477, 0.8847, 0.6576], ["Zn", 0.8198, 0.8625, 0.9125], ["O", 0.3412, 0.7808, 0.6979], ["O", 0.7424, 0.4771, 0.7665], ["Hf", 0.6167, 0.1329, 0.5714], ["Hf", 0.1562, 0.4851, 0.6176], ["O", 0.374, 0.8779, 0.9853], ["O", 0.351, 0.8459, 0.4326], ["O", 0.5406, 0.0407, 0.6257], ["O", 0.4071, 0.1904, 0.6907], ["O", 0.6551, 0.1715, 0.722], ["O", 0.524, 0.9625, 0.7307], ["Zn", 0.8518, 0.6121, 0.7535], ["Hf", 0.0946, 0.4167, 0.737], ["O", 0.2417, 0.3291, 0.6385], ["O", 0.4791, 0.4999, 0.5684], ["O", 0.2333, 0.9763, 0.7257], ["O", 0.0296, 0.5685, 0.7681], ["O", 0.8877, 0.2418, 0.7792], ["Zn", 0.0125, 0.3891, 0.8328], ["O", 0.0587, 0.0704, 0.5569], ["Zn", 0.6956, 0.8479, 0.5319], ["O", 0.5018, 0.2678, 0.6059], ["Zn", 0.9115, 0.4018, 0.4938], ["O", 0.9891, 0.5845, 0.6137], ["O", 0.0024, 0.3349, 0.6208], ["Zn", 0.6257, 0.8032, 0.7419], ["Zn", 0.3445, 0.97, 0.9293], ["Hf", 0.8441, 0.6557, 0.5745], ["Zn", 0.1505, 0.6596, 0.9226], ["O", 0.9284, 0.3659, 0.7102], ["Zn", 0.9346, 0.9303, 0.6325], ["Hf", 0.1084, 0.2002, 0.6528], ["O", 0.8713, 0.6191, 0.6914], ["O", 0.6733, 0.4917, 0.9554], ["Hf", 0.0799, 0.9333, 0.8598], ["O", 0.0249, 0.7022, 0.9583], ["Zn", 0.5566, 0.0793, 0.6829], ["Zn", 0.6024, 0.0859, 0.9232], ["O", 0.5213, 0.2128, 0.529], ["O", 0.0674, 0.8511, 0.669], ["Zn", 0.3785, 0.1679, 0.6313], ["Zn", 0.9276, 0.9738, 0.5233], ["Hf", 0.615, 0.4066, 0.6223], ["O", 0.1254, 0.2224, 0.7124], ["O", 0.0693, 0.4653, 0.4679], ["O", 0.5487, 0.2292, 0.9562], ["O", 0.1287, 0.3345, 0.7944], ["O", 0.1612, 0.7599, 0.8733], ["Hf", 0.791, 0.1916, 0.8361], ["Hf", 0.4079, 0.649, 0.8178], ["Zn", 0.8764, 0.6882, 0.4906], ["Zn", 0.8461, 0.5253, 0.8816], ["O", 0.9896, 0.2716, 0.5259], ["O", 0.4706, 0.4816, 0.8036], ["Hf", 0.6167, 0.6282, 0.9128], ["Zn", 0.2815, 0.1477, 0.7317], ["O", 0.4688, 0.0116, 0.8894], ["Zn", 0.4944, 0.1842, 0.4704], ["Hf", 0.3639, 0.6524, 0.5744], ["O", 0.4803, 0.493, 0.4705], ["Hf", 0.1059, 0.6606, 0.8222], ["O", 0.8841, 0.8127, 0.5397], ["O", 0.2275, 0.0691, 0.633], ["O", 0.9114, 0.5567, 0.5269], ["O", 0.2474, 0.5442, 0.9497], ["Zn", 0.0318, 0.6812, 0.6703], ["Zn", 0.4845, 0.8893, 0.5997], ["Hf", 0.1612, 0.1585, 0.5049], ["O", 0.7365, 0.8761, 0.8573], ["Zn", 0.0535, 0.0582, 0.9446], ["O", 0.3161, 0.2393, 0.4629], ["Zn", 0.5616, 0.8917, 0.8562], ["O", 0.5066, 0.7112, 0.8652], ["Zn", 0.4125, 0.9108, 0.5085], ["O", 0.6434, 0.4777, 0.8749], ["O", 0.9388, 0.9869, 0.7555], ["Hf", 0.3282, 0.0908, 0.8417], ["O", 0.2986, 0.8459, 0.5989], ["O", 0.4172, 0.7395, 0.5252], ["O", 0.8786, 0.8686, 0.9883], ["O", 0.6842, 0.6715, 0.5408], ["O", 0.2267, 0.012, 0.886], ["O", 0.8614, 0.3756, 0.9845], ["O", 0.7838, 0.8004, 0.4615], ["O", 0.6492, 0.2676, 0.7968], ["O", 0.2388, 0.3005, 0.5379], ["Zn", 0.0241, 0.1249, 0.7851], ["Hf", 0.56, 0.1124, 0.772], ["Zn", 0.168, 0.4499, 0.5145], ["O", 0.2088, 0.5504, 0.5609], ["O", 0.282, 0.4175, 0.7379], ["O", 0.6268, 0.6373, 0.4341], ["O", 0.4904, 0.0003, 0.465], ["O", 0.4924, 0.4737, 0.6653], ["O", 0.7264, 0.3719, 0.6721], ["O", 0.385, 0.1969, 0.7794], ["O", 0.0134, 0.2191, 0.9533], ["O", 0.2878, 0.6018, 0.6346], ["Hf", 0.3187, 0.3702, 0.8034], ["O", 0.7773, 0.7692, 0.7672], ["Hf", 0.9127, 0.2001, 0.5762], ["O", 0.8328, 0.7988, 0.6203], ["O", 0.9273, 0.0559, 0.838], ["Hf", 0.8879, 0.4604, 0.6572], ["O", 0.9933, 0.8123, 0.8187], ["O", 0.1304, 0.1511, 0.4357], ["Zn", 0.7457, 0.7117, 0.6606], ["O", 0.1601, 0.6572, 0.4342], ["O", 0.7487, 0.5421, 0.616], ["O", 0.5676, 0.9533, 0.5498], ["O", 0.9581, 0.1004, 0.6327], ["Hf", 0.8343, 0.9051, 0.8039], ["O", 0.3772, 0.3737, 0.9856], ["O", 0.0102, 0.0163, 0.4745], ["O", 0.6049, 0.7193, 0.6909], ["O", 0.2542, 0.5396, 0.826], ["O", 0.5374, 0.7243, 0.9574], ["Hf", 0.7678, 0.3147, 0.7393], ["O", 0.1699, 0.0505, 0.8117]]}, "definitions": "The barrier for holes is the channel's valence edge less the insulator's, and that for electrons is the insulator's conduction edge less the channel's. By our own rule, the glass's valence edge passes over one filled level for every 20 anions, which in oxides usually puts it 0.2 to 0.7 eV under the highest, and with nitrogen can put it further. Its conduction edge passes over up to as many empty levels that are spread over fewer than ten atoms.", "run_times": ["r²SCAN and HSE06 on the channel's crystal in our DFT code (8 atoms): 26 s on 16 vCPUs (Intel Xeon).", "melt, quench and vibrations of the glass with PET-MAD, 6 runs (120 atoms): 1,424 to 3,411 s each on 4 vCPUs (AMD EPYC, Intel Xeon).", "r²SCAN relaxation of the glass in our DFT code, 6 runs (120 atoms): 256 to 557 s each on 16 vCPUs (AMD EPYC, Intel Xeon).", "levels of the glass in our DFT code, once with HSE06 and twice with dielectric-dependent PBE0, 6 runs (120 atoms): 662 to 1,218 s each on 16 vCPUs (AMD EPYC, Intel Xeon).", "melt and quench of the insulator on the channel with PET-MAD, 10 runs (236 atoms): 957 to 4,387 s each on 16 vCPUs (AMD EPYC, Intel Xeon).", "r²SCAN relaxation of the stack in our DFT code, 10 runs (236 atoms): 171 to 645 s each on 16 vCPUs (AMD EPYC, Intel Xeon)."]}